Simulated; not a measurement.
{"material": "A free film of monoclinic (P2₁/c) ZrO2 with (110) faces, 12 layers of cations thick, at its crystal's own lattice, bare", "series": ["A free film of monoclinic (P2₁/c) ZrO2 with (110) faces, at its crystal's own lattice, bare. What changes is the thickness.", "A free film of a compound in the phase monoclinic (P2₁/c) with (110) faces, 12 layers of cations thick, at its crystal's own lattice, bare. What changes is the compound.", "A free film of ZrO2 with faces that come from the fluorite cube's {110}, 12 layers of cations thick, at its crystal's own lattice, bare. What changes is the phase and its face."], "method": "Plane-wave PAW DFT in VASP 6.6.1, with static nuclei and a 600 eV cutoff, on a neutral periodic film of Zr24O48 with 14 Å of vacuum and a dipole correction. It was cut from the crystal's r²SCAN+rVV10 structure (indexed on a cell of 5.130, 5.234 and 5.291 Å at 90.0°, 99.1° and 90.0°), with a face of 5.291 × 7.328 Å at 96.4°. Energies are on a 2×1 k-mesh that is shifted off Γ. Levels are on a 2×2 one with Γ, which can miss a band's edge, and so are HSE06's energies, as differences from r²SCAN+rVV10's. One-shot HSE06 is HSE06's energy and levels on r²SCAN+rVV10's orbitals, without self-consistency. There is no vibrational energy, substrate or electrode. The learned potential PET-MAD, with an electrostatic term of ours, relaxed 242 arrangements of a face on 1 cut between the layers of cations, with the inside held, and then 10 whole films. It also relaxed 1 start made from the forms that like films take at another thickness or strain, in a smaller cell or in a like compound. With steps from PET-MAD, r²SCAN+rVV10 relaxed 1 structure. No larger cell was searched, and no other phase unless this film or a like one fell into it. Every atom was free, with no symmetry. The other functionals' values are single points on that structure and on its crystal's. By our own marks, a film keeps its phase if at most a twentieth of its middle layers' bonds break, as few are new, and as vectors they lie within 0.42 Å of the crystal's on average. A bond that moves by over 1.2 Å counts as broken.", "known_errors": ["r²SCAN+rVV10's bare surface energies, as means over Wulff shapes, against 17 measured on oxides, nearly all by calorimetry on powders: 28% off on average (our mark is 25%), and 7 are too large in size; the changes between them are 79% off (mark 50%), and 37 of 49 go the right way. This missed our marks. The measurements disagree too: monoclinic ZrO2 has 3.45 J/m² by its heat of solution (Radha et al., 2009), and 1.93 by that of adsorbing water (Drazin and Castro, 2015).", "r²SCAN+rVV10's shifts of the outer atoms, against 18 from diffraction on TiO2, Al2O3, MgO and ZnO: 64% off on average (our mark is 40%), and 12 are too large in size; 16 of 18 have the right sign. This missed our marks.", "The crystals' ionisation energies in HSE06, one-shot or self-consistent, against 9 from photoemission on oxides and GaN: 7% off on average (our mark is 10%), and 3 are too large in size; the changes between them are 71% off (mark 50%), and 24 of 27 go the right way. This missed our marks.", "A search with twice the effort, from another seed, found a lower form, by over 0.02 J/m², in 0 of 40 bare films that keep their phase. The largest gain was 0.00 J/m², or 0% of their mean surface energy.", "The records give the forms so found, but a film with no such start may have missed as much.", "In PBEsol, Quantum ESPRESSO's energies for each area differ from VASP's by 1.1% on average, in 82 of our bare films.", "On average over the 319 of our bare ZrO2 films that had both, one-shot HSE06 differs from self-consistent HSE06 by 0.2% in the energy for each area, +0.05 eV (+0.6%) in the ionisation energy and +0.12 eV (+2.4%) in the gap."], "thickness_at_the_crystal's_density_nm": 2.18, "r²SCAN+rVV10_phase": "Of the 78 bonds that its middle has as cut, it has broken 0, and it has made 0 new. As vectors they lie 0.02 Å from the crystal's. The coordination there is 6.7. So it keeps its phase.", "energies": {"about": "The film's energy over that of its crystal, for the area of its two faces, so it's their mean.", "surface_energy_J_per_m2": {"r²SCAN+rVV10": 1.716, "r²SCAN": 1.495, "PBEsol": 1.375, "LDA": 1.565, "one-shot HSE06": 1.375, "spread_as_percent_of_the_main_value": 20}, "the_compound's_usual_phase": "monoclinic (P2₁/c)", "the_film's_energy_over_that_phase's_crystal_meV_per_cation": {"r²SCAN+rVV10": 344.0, "r²SCAN": 299.7, "PBEsol": 275.6, "LDA": 313.7, "one-shot HSE06": 275.6}}, "r²SCAN+rVV10_stress": {"about": "The film's stress beyond its crystal's, as the mean of its two faces. It's positive where a face would shrink, and x is along the cell's first axis.", "surface_stress_N_per_m": {"xx": -2.64, "yy": 1.54, "xy": 0.24}}, "levels_eV": {"the_top's_vacuum_over_the_bottom's": {"r²SCAN+rVV10": 0.0, "r²SCAN": 0.0, "PBEsol": 0.0, "LDA": 0.0}, "about_the_edges": "Against the vacuum beside each face. The film's own edges are its last filled and first empty levels, wherever in the film they lie. The crystal's edges are those of the bulk, placed by the mean potential at the middle layers' cations, so they leave out surface states and confinement.", "the_film's_own_edges": {"r²SCAN+rVV10": {"top": {"ionisation_energy": 6.04, "electron_affinity": 1.89}, "bottom": {"ionisation_energy": 6.04, "electron_affinity": 1.89}, "gap": 4.15}, "one-shot HSE06": {"top": {"ionisation_energy": 6.79, "electron_affinity": 1.46}, "bottom": {"ionisation_energy": 6.78, "electron_affinity": 1.46}, "gap": 5.32}}, "the_crystal's_edges": {"r²SCAN+rVV10": {"top": {"ionisation_energy": 6.12, "electron_affinity": 1.97}, "bottom": {"ionisation_energy": 6.12, "electron_affinity": 1.97}, "gap": 4.15}, "one-shot HSE06": {"top": {"ionisation_energy": 6.85, "electron_affinity": 1.53}, "bottom": {"ionisation_energy": 6.85, "electron_affinity": 1.53}, "gap": 5.31}}}, "r²SCAN+rVV10_structure": {"about": "Coordinations are Hoppe's effective ones, with their weighted bond lengths. An anion's charge is Bader's, with its hydrogens'. A face's anions are those down to 1.2 Å under its outer layer of cations.", "space_group_within_0.05_A": "P-1", "its_cut_leaves_two_like_faces": true, "the_crystal": {"coordination": 6.7, "bond_A": 2.143, "bader_charge_e": 2.67, "anions": ["4 O on 3 cations at 2.10 Å, -1.31 e", "4 O on 4 cations at 2.21 Å, -1.36 e"]}, "layers_of_cations_from_the_top": {"coordination": [5.3, 6.5, 6.7, 6.7, 6.7, 6.7, 6.7, 6.7, 6.7, 6.7, 6.5, 5.3], "bond_A": [2.079, 2.137, 2.135, 2.141, 2.142, 2.142, 2.142, 2.142, 2.141, 2.135, 2.137, 2.079], "bader_charge_e": [2.59, 2.65, 2.67, 2.67, 2.67, 2.67, 2.67, 2.67, 2.67, 2.67, 2.65, 2.59]}, "spacings_between_them_A": [1.273, 2.271, 1.452, 2.156, 1.5, 2.136, 1.5, 2.156, 1.452, 2.271, 1.273], "their_changes_from_the_crystal's_percent": [-16.2, 7.1, -4.5, 1.7, -1.3, 0.8, -1.3, 1.7, -4.5, 7.1, -16.2], "each_face's_anions_and_any_foreign_ones_inside": {"top": ["1 O on 2 cations at 1.99 Å, -1.25 e", "4 O on 3 cations at 2.12 Å, -1.32 e"], "bottom": ["1 O on 2 cations at 1.99 Å, -1.25 e", "4 O on 3 cations at 2.12 Å, -1.32 e"]}, "cell_A": [[5.291, 0.0, 0.0], [-0.814, 7.283, 0.0], [0.0, 0.0, 34.3]], "fractional_positions": {"O": "0.2168 0.4816 0.7959; 0.7428 0.4947 0.7944; 0.3374 0.8926 0.7918; 0.8593 0.9758 0.7861; 0.6095 0.2197 0.7521; 0.1211 0.2797 0.7370; 0.7429 0.7075 0.7349; 0.2366 0.6952 0.7315; 0.3213 0.9984 0.6924; 0.8247 0.0110 0.6899; 0.4552 0.4085 0.6876; 0.9684 0.4886 0.6704; 0.6737 0.7284 0.6489; 0.1872 0.8184 0.6307; 0.8284 0.2102 0.6276; 0.3295 0.2163 0.6264; 0.4000 0.5165 0.5860; 0.9023 0.5264 0.5843; 0.5459 0.9156 0.5815; 0.0606 0.0080 0.5624; 0.7510 0.2436 0.5437; 0.2653 0.3370 0.5245; 0.9096 0.7255 0.5218; 0.4109 0.7340 0.5202; 0.4819 0.0340 0.4798; 0.9832 0.0425 0.4781; 0.6274 0.4311 0.4755; 0.1416 0.5244 0.4563; 0.8322 0.7600 0.4376; 0.3469 0.8524 0.4185; 0.9904 0.2416 0.4157; 0.4928 0.2515 0.4140; 0.5634 0.5517 0.3736; 0.0645 0.5578 0.3724; 0.7056 0.9497 0.3693; 0.2190 0.0395 0.3511; 0.9244 0.2793 0.3296; 0.4377 0.3595 0.3124; 0.0683 0.7570 0.3101; 0.5717 0.7696 0.3076; 0.6561 0.0727 0.2684; 0.1498 0.0605 0.2651; 0.7719 0.4883 0.2630; 0.2834 0.5484 0.2479; 0.0335 0.7922 0.2138; 0.5554 0.8754 0.2082; 0.1501 0.2733 0.2056; 0.6761 0.2864 0.2041", "Zr": "0.9299 0.2625 0.7852; 0.0197 0.7223 0.7815; 0.4643 0.4696 0.7486; 0.5384 0.9391 0.7439; 0.0124 0.7677 0.6829; 0.1024 0.2380 0.6772; 0.5512 0.9799 0.6404; 0.6311 0.4532 0.6350; 0.0955 0.2816 0.5776; 0.1819 0.7550 0.5721; 0.6302 0.4967 0.5340; 0.7149 0.9701 0.5283; 0.1779 0.7979 0.4717; 0.2625 0.2714 0.4660; 0.7110 0.0130 0.4279; 0.7971 0.4864 0.4224; 0.2617 0.3148 0.3650; 0.3418 0.7881 0.3596; 0.7907 0.5300 0.3228; 0.8804 0.0003 0.3171; 0.3545 0.8289 0.2561; 0.4286 0.2984 0.2514; 0.8730 0.0457 0.2185; 0.9631 0.5056 0.2148"}}, "run_times": ["a crystal's r²SCAN+rVV10 relaxation in VASP, with steps from PET-MAD (12 atoms): 274 s on 16 vCPUs (AMD EPYC).", "a search of the faces with the learned potential PET-MAD, 2 runs (72 atoms): 151 to 213 s each on 16 vCPUs (AMD EPYC).", "a film's r²SCAN+rVV10 relaxation in VASP, with steps from PET-MAD (72 atoms): 1,057 s on 16 vCPUs (AMD EPYC).", "relaxations with the learned potential PET-MAD (72 atoms): 30 s on 8 vCPUs (AMD EPYC).", "a film's single points in VASP, in r²SCAN+rVV10, r²SCAN, PBEsol and the LDA, with Bader's charges by critic2 (72 atoms): 1,601 s on 16 vCPUs (AMD EPYC).", "a film's one-shot HSE06 single point in VASP, after one in r²SCAN+rVV10 (72 atoms): 1,641 s on 16 vCPUs (AMD EPYC).", "a crystal's single points in VASP, in r²SCAN+rVV10, r²SCAN, PBEsol and the LDA, with Bader's charges by critic2 (12 atoms): 163 s on 8 vCPUs (Intel Xeon).", "a crystal's one-shot HSE06 single point in VASP, after one in r²SCAN+rVV10, 2 runs (12 atoms): 160 to 197 s each on 8 vCPUs (AMD EPYC, Intel Xeon).", "a crystal's single points in VASP, in r²SCAN+rVV10, r²SCAN, PBEsol and the LDA, with Bader's charges by critic2 (12 atoms): 179 s on 16 vCPUs (AMD EPYC)."]}